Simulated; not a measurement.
{"film": "amorphous AlN", "gas": "H₂O", "method": "Plane-wave PAW DFT in VASP 6.6.1, at Γ, in fixed periodic cells with one neutral molecule or atom of the gas. The learned potential PET-MAD-S 1.6, with D3, proposed the sites and paths, and chose the optimiser's steps. Any structure here was then relaxed on r²SCAN+rVV10's own forces, with a cutoff of 400 eV and VASP's standard PAW datasets for most non-metals. Those settings also gave the vibrations, and leave multiple bonds such as N₂'s about 1% too long. Energies are single points at those structures, with more accurate datasets and a cutoff of 600 eV, in r²SCAN+rVV10, rev-vdW-DF2, PBE0-D3(BJ) and r²SCAN. The last lacks long-range dispersion, and any of them may prefer another site or path than the first's. Spin is assumed to be absent. Energies have no zero-point or thermal term, unless they say so.", "cells": "The film is modelled by 6 periodic cells, with no surface, which were chosen from 12 for a low energy and a wide gap. First the learned potential PET-MAD-S 1.6 quenched them from the melt at a median of about 100 K/ps, with springs to keep hot anions from pairing. r²SCAN, in an earlier build of our DFT code, then aged each by keeping whichever of over 100 local disturbances lowered it, and r²SCAN+rVV10 relaxed it to zero stress. This case tried 5 of them, with their atoms relaxed again in VASP.", "check_against_measurements": "This case has no verdict of its own. r²SCAN+rVV10's medians, with zero-point energy, were compared with measurements by marks that were set beforehand. For He, Ne, H₂, O₂, Ar and N₂ in plain, melt-quenched amorphous SiO₂ they're 0.07 eV from silica glass's heats of solution on average, and five bind too strongly. That passes the mark of 0.1 eV, but is 64% of their mean size, so it shows little more than that they're small. SiO₂ of ordinary density that was built by bond switching does the same.", "known_errors": "These are in r²SCAN+rVV10, with percentages of the values' mean size. A case's cells scatter by 0.12 eV (33%) on average, as a standard deviation, so a median of five is itself rough. In cells of 22 films, nearly all of light elements, eight k-points, relaxing at the final settings, or single points in a second code (our DFT code) each moved the value by at most 0.006 eV (under 2%) on average, as did eight copies of the cell with one molecule, in the learned potential. A harder search from another seed found a site more than 0.05 eV lower in 1 of 30 cells, by 0.38 eV (57% of that one).", "film_alone": {"atoms_in_a_cell": {"Al": 54, "N": 54}, "density_g_per_cm3": 3.12, "median_gap_at_Γ_eV": {"r²SCAN+rVV10": 2.69, "rev-vdW-DF2": 2.27, "PBE0-D3(BJ)": 4.21, "r²SCAN": 2.74}}, "definitions": "A cell's energy of solution is that of moving one molecule or atom from the vacuum to the lowest site found in that cell, and is negative where it binds. The gas has to stay whole, with no new covalent bond, though it may bind to a metal's ion, and H₂O, NH₃, HF and H₂ to any cation. The potential relaxed it from dozens of starts in each cell, and r²SCAN+rVV10 from the lowest few of those. A real film also has rare sites that cells so small lack, which could hold the first of a gas more tightly. The gas's vibrations are harmonic, with the film held. One whose force constant is negative or under 0.05 eV/Å² is listed as soft, and is raised to that wherever it's used. The film's strain energy is that of its atoms as they stand, with the gas taken away, minus the relaxed film's. Two of the film's atoms count as bonded up to 0.33 Å beyond their covalent radii's sum, but not a metal to a metal, Si or Ge, nor two cations that only share an edge. A bond is listed as broken or made only if their distance also changes by more than 0.5 Å.", "cells_with_a_value": 5, "doubts": ["Some of these results are doubtful; see the notes after them."], "free_gas_in_r²SCAN+rVV10": {"bonds_Å": [0.964, 0.965], "wavenumbers_per_cm": [1610, 3790, 3910]}, "median_energy_of_solution_eV": {"r²SCAN+rVV10": 0.69, "rev-vdW-DF2": 0.84, "PBE0-D3(BJ)": 0.63, "r²SCAN": 0.94}, "methods_with_dispersion_agree": {"on_the_sign": true, "spread_eV": 0.21, "as_a_percent_of_r²SCAN+rVV10's": 30}, "r²SCAN+rVV10's_median_with_the_gas's_zero-point_energy_eV": 0.76, "by_cell": {"cell 1": {"energy_above_the_free_gas_eV": {"r²SCAN+rVV10": 0.32, "rev-vdW-DF2": 0.54, "PBE0-D3(BJ)": 0.24, "r²SCAN": 0.56}, "r²SCAN+rVV10": {"zero-point_energy_above_the_free_gas's_eV": 0.08, "gas's_wavenumbers_per_cm": [250, 420, 520, 820, 910, 1200, 1280, 1790, 3330], "gas's_bonds_Å": [0.99, 1.092], "nearest_contacts_Å": "H···N 1.44, O···Al 2.01, O···Al 2.10, H···N 2.19, H···Al 2.24, H···N 2.24", "gas's_Bader_charge": -0.24, "from_its_centre_to_the_untouched_film's_nearest_atom_Å": 2.15, "film's_largest_move_Å": "Al 0.28", "film's_strain_energy_eV": 0.84, "film's_bonds_changed": "none", "gas's_atoms_from_its_centre_Å": "O -0.01 0.07 0.02; H -0.65 -0.78 -0.25; H 0.87 -0.36 -0.08", "film's_atoms_within_4_Å_of_that_centre": "Al 0.36 1.60 1.28; Al 0.65 1.46 -1.41; N -1.06 -2.08 -0.69; N 1.76 1.69 0.12; N -2.38 -0.03 1.04; N 1.05 -0.18 -2.38; Al -1.24 -0.62 2.39; Al 0.31 -2.72 0.62; Al -0.28 -1.53 -2.39; Al -2.36 1.59 -0.11; N 0.09 0.69 2.79; N 1.96 -2.23 -0.44; N -0.94 2.82 0.77; N -0.06 -2.06 2.33; Al -2.75 -1.52 -0.05; N -1.94 1.90 -1.89; Al 2.70 -1.04 -1.78; Al 3.24 0.67 0.77; Al 1.27 -0.72 3.08; N 2.92 -0.63 2.08; N 0.64 3.28 -1.90; N -1.63 -0.89 -3.51; Al 3.06 -2.30 1.16"}}, "cell 2": {"energy_above_the_free_gas_eV": {"r²SCAN+rVV10": -0.31, "rev-vdW-DF2": -0.22, "PBE0-D3(BJ)": -0.33, "r²SCAN": -0.04}, "r²SCAN+rVV10": {"zero-point_energy_above_the_free_gas's_eV": 0.09, "gas's_wavenumbers_per_cm": [260, 320, 460, 780, 920, 1070, 1590, 2460, 2970], "gas's_bonds_Å": [1.006, 1.028], "nearest_contacts_Å": "H···N 1.62, H···N 1.82, O···Al 1.89, H···Al 2.19, H···Al 2.20, H···Al 2.32", "gas's_Bader_charge": -0.19, "from_its_centre_to_the_untouched_film's_nearest_atom_Å": 2.48, "film's_largest_move_Å": "Al 0.69", "film's_strain_energy_eV": 1.02, "part_of_that_which_stays_once_the_film_is_relaxed_without_the_gas_eV": 0.14, "film's_bonds_changed": {"broken": {"Al–N": 2}, "made": {"Al–N": 1}}, "gas's_atoms_from_its_centre_Å": "O -0.01 -0.01 0.07; H 0.19 -0.75 -0.62; H -0.02 0.86 -0.45", "film's_atoms_within_4_Å_of_that_centre": "Al 0.33 0.39 1.89; N 0.42 -1.92 -1.71; Al 2.16 1.63 -0.20; N 0.61 2.48 -0.96; N -2.26 1.45 -0.55; N 1.66 1.63 1.61; Al -2.12 0.22 -1.87; Al -1.15 -2.47 -0.84; Al 2.15 -1.72 -0.77; N 0.06 -1.26 2.64; N -0.97 1.65 2.24; Al -2.43 1.05 1.31; N 2.86 0.06 -0.89; N -0.63 0.72 -3.02; Al -1.25 2.93 -0.74; N -2.64 -1.51 -1.35; Al 0.44 -0.82 -3.31; N -3.08 -0.66 1.59; N 2.21 -2.61 0.92; N -0.77 -3.42 0.70; Al 0.24 3.17 1.91; Al 0.29 2.47 -2.78; Al 1.66 -2.28 2.70; Al -0.94 -2.91 2.48"}}, "cell 3": {"energy_above_the_free_gas_eV": {"r²SCAN+rVV10": 1.61, "rev-vdW-DF2": 1.74, "PBE0-D3(BJ)": 1.49, "r²SCAN": 1.85}, "r²SCAN+rVV10": {"zero-point_energy_above_the_free_gas's_eV": 0.1, "gas's_wavenumbers_per_cm": [240, 440, 520, 910, 1020, 1260, 1640, 2010, 2860], "gas's_bonds_Å": [1.01, 1.052], "nearest_contacts_Å": "H···N 1.47, H···N 1.65, O···Al 1.83, H···Al 2.00, H···Al 2.11, H···Al 2.12", "gas's_Bader_charge": -0.27, "from_its_centre_to_the_untouched_film's_nearest_atom_Å": 1.77, "film's_largest_move_Å": "N 0.79", "film's_strain_energy_eV": 1.77, "film's_bonds_changed": {"broken": {"Al–N": 1}, "made": {"Al–N": 1}}, "gas's_atoms_from_its_centre_Å": "O 0.02 -0.07 0.01; H -0.35 0.57 0.70; H -0.02 0.56 -0.83", "film's_atoms_within_4_Å_of_that_centre": "Al 1.65 -0.86 0.32; N 0.26 1.61 -1.81; N -0.59 -1.01 2.23; N -1.24 1.85 1.24; Al 1.03 -0.19 -2.37; Al 1.87 1.78 -0.78; N 2.43 -0.03 -1.19; Al -1.31 2.24 -0.85; N -0.35 -1.44 -2.34; Al -1.98 0.20 1.99; N 1.39 -2.58 -0.23; N 1.76 2.31 1.01; Al -2.09 -0.65 -2.20; Al 1.12 -0.59 2.93; Al -1.29 -2.59 1.38; Al 0.35 2.30 2.25; N -2.59 1.13 -1.70; N 2.66 -0.81 1.82; Al 0.02 -3.03 -1.48; N -3.55 -0.17 0.81; N -1.28 -3.59 -0.34; N 1.44 1.24 3.36"}}, "cell 4": {"energy_above_the_free_gas_eV": {"r²SCAN+rVV10": 2.88, "rev-vdW-DF2": 3.01, "PBE0-D3(BJ)": 2.75, "r²SCAN": 3.12}, "r²SCAN+rVV10": {"zero-point_energy_above_the_free_gas's_eV": 0.13, "gas's_wavenumbers_per_cm": [310, 450, 670, 870, 1130, 1360, 1620, 2020, 2940], "gas's_bonds_Å": [1.0, 1.055], "nearest_contacts_Å": "H···N 1.36, H···N 1.59, O···Al 1.80, H···Al 2.06, H···Al 2.07, H···Al 2.09", "gas's_Bader_charge": -0.27, "from_its_centre_to_the_untouched_film's_nearest_atom_Å": 1.83, "film's_largest_move_Å": "Al 0.37", "film's_strain_energy_eV": 1.46, "film's_bonds_changed": {"broken": {"Al–N": 1}}, "gas's_atoms_from_its_centre_Å": "O 0.01 -0.07 0.02; H 0.25 0.42 -0.88; H -0.36 0.69 0.56", "film's_atoms_within_4_Å_of_that_centre": "Al 1.49 -0.71 0.82; N 0.19 1.34 -1.88; N 0.18 -0.75 2.27; N 1.74 -1.47 -0.86; Al -1.21 2.04 -0.76; N -0.70 2.11 1.17; N -2.35 0.44 -1.09; Al 0.27 -2.40 -1.22; Al -0.97 0.07 -2.54; N -1.03 -2.54 0.16; Al -1.24 0.63 2.42; Al -2.47 -1.43 0.16; Al 1.88 1.71 -1.33; N 2.42 1.69 0.44; Al 1.20 2.32 1.69; Al -0.51 -2.45 1.94; N -2.81 -0.26 1.63; N -0.61 -1.73 -2.75; N 3.31 -1.04 1.08; Al 2.77 -0.83 -2.28; Al -3.62 0.88 0.30; Al 1.13 -0.34 3.75; N 1.54 1.49 3.34"}}, "cell 5": {"energy_above_the_free_gas_eV": {"r²SCAN+rVV10": 0.69, "rev-vdW-DF2": 0.84, "PBE0-D3(BJ)": 0.63, "r²SCAN": 0.94}, "r²SCAN+rVV10": {"zero-point_energy_above_the_free_gas's_eV": 0.06, "gas's_wavenumbers_per_cm": [280, 340, 580, 770, 1040, 1130, 1520, 1940, 2740], "gas's_bonds_Å": [1.019, 1.07], "nearest_contacts_Å": "H···N 1.39, H···N 1.67, O···Al 1.94, H···Al 2.00, H···Al 2.05, O···Al 2.15", "gas's_Bader_charge": -0.29, "from_its_centre_to_the_untouched_film's_nearest_atom_Å": 2.11, "film's_largest_move_Å": "Al 0.18", "film's_strain_energy_eV": 0.91, "film's_bonds_changed": "none", "gas's_atoms_from_its_centre_Å": "O 0.08 -0.02 0.01; H -0.77 -0.56 -0.14; H -0.48 0.89 0.00", "film's_atoms_within_4_Å_of_that_centre": "Al 1.58 -0.90 -0.86; Al 1.15 0.28 1.84; N -1.46 1.86 0.16; N 2.20 -0.95 0.95; N -2.34 -1.09 -0.41; N 0.42 -2.52 -1.00; Al -2.45 0.73 -1.04; Al 0.17 2.78 -0.11; Al -1.12 -2.58 -0.01; N 1.26 2.16 1.28; N 1.23 -0.08 -2.59; N -0.50 0.16 2.86; Al -1.70 1.30 2.03; Al -0.49 -0.41 -3.37; N -1.77 0.95 -2.83; N 0.56 2.87 -2.02; Al 2.00 1.65 -2.45; N 3.26 1.44 -1.12; Al 3.03 2.30 0.49; N 3.02 -2.03 -1.64; Al -3.69 -1.16 0.97"}}}, "notes_on_the_results": {"doubts": ["The gas broke up or bonded to the film in 399 of the learned potential's 460 relaxations to a site. Those runs are left out. Many starts force it into tight places, so that share isn't a likelihood. Such a reaction could hold it more tightly, or carry it through in another form."]}, "run_times": ["r²SCAN+rVV10 relaxation and vibrations of the free gas, in VASP (3 atoms): 507 s on 16 vCPUs (Intel Xeon).", "single points in r²SCAN+rVV10, then rev-vdW-DF2, then r²SCAN, then PBE0-D3(BJ), in VASP, 11 runs (3 to 111 atoms): 158 to 1,229 s each on 16 vCPUs (AMD EPYC, Intel Xeon).", "r²SCAN+rVV10 relaxation of the film alone, in VASP, 8 runs (108 atoms): 91 to 619 s each on 16 vCPUs (AMD EPYC, Intel Xeon).", "the search for sites and paths with the learned potential PET-MAD-S 1.6, 5 runs (111 atoms): 395 to 1,027 s each on 16 vCPUs (AMD EPYC).", "r²SCAN+rVV10 relaxation of the gas at a site, in VASP, 8 runs (111 atoms): 113 to 415 s each on 16 vCPUs (AMD EPYC, Intel Xeon).", "single points in r²SCAN+rVV10, in VASP, 5 runs (108 atoms): 184 to 293 s each on 16 vCPUs (AMD EPYC, Intel Xeon).", "r²SCAN+rVV10 vibrations of the gas in the held film, in VASP, 5 runs (111 atoms): 615 to 1,607 s each on 16 vCPUs (AMD EPYC, Intel Xeon)."]}